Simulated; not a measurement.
{"formula": "GaMoF6", "space_group": "R-3", "property": "lattice thermal conductivity", "of": {"temperature_K": 600}, "method": {"name": "the phonons' Boltzmann equation with three-phonon, four-phonon and isotope scattering but none by spins, and wave-like tunnelling between branches, on forces from r²SCAN+U", "program": "The DFT code, phono3py 4.13 and FourPhonon 1.3, with our own scripts for the force constants", "known_error": "In our test of r²SCAN near 300 K on 7 crystals with such strongly damped phonons, it was typically a factor of 1.4 from the measured value, and mostly too low. None of those was a metal or a magnet, or held hydrogen."}, "notes": ["The crystal is taken as perfectly ordered, and any mixing of its elements on one kind of site, as in a solid solution, would usually lower the conductivity, and greatly if their masses differ widely.", "The conductivity is a mean over directions, for the perfect lattice as it is at 0 K, whether or not that survives to this temperature.", "The force constants were fitted to the forces in 170 randomly displaced supercells, with Born charges found by perturbation theory with PBEsol+U, on the crystal as relaxed in that, with a U of 4.38 eV on Mo.", "The forces are those of the ferromagnetic state that was calculated, at 0 K. Heat that the spins carry is left out, and so is their scattering of phonons. That scattering would lower the lattice's part, above all where the spins are disordered. In our test at 300 K, MnF₂, MnO and MnTe, and NiO and Fe₂O₃ with a U, came out at 0.7 to 1.4 times their measured conductivities, but Cr₂O₃ at 3.4 times.", "The strongest bonds set the cubic forces' share, which says little of a loosely held atom.", "The carriers' medians are weighted by the heat that each mode carries, and that of the free path needn't be the product of the other two. These medians follow whichever modes still carry the heat, so more scattering can raise them.", "Branches are counted from the lowest at each wavevector.", "The phonons' mesh has 1,089 wavevectors, and a listed mode's share of the heat is that of all its equivalent wavevectors together. The modes nearest Γ also stand for the longer waves that the mesh misses, so their shares, and those of the lowest frequencies, depend on the mesh. The four-phonon rates are sampled at random, so the lifetime and share of a mode that is scattered mostly that way can be far off.", "Tunnelling between branches is in the conductivity, and is left out of the shares of the heat and of the medians.", "The heat capacity and the diffusivity too are the vibrations' alone.", "Wavevectors q are in the reciprocal axes of the conventional cell.", "The remaining notes are on the crystal's structure and ground state.", "The gap in r²SCAN+U may be too narrow, but a U on Mo or W can also open a gap in a crystal that is really a metal.", "r²SCAN+U can choose the wrong magnetic order, or give one to a crystal that really has none."], "caution": "Some of these results are doubtful; see the notes after them.", "values": {"conductivity_W_per_m_K": 4.9, "conductivity_by_axis_W_per_m_K": {"a": 4.3, "b": 4.3, "c": 6.1}, "isotopically_pure_conductivity_W_per_m_K": 4.9, "conductivity_in_100_nm_grains_W_per_m_K": 4.1, "conductivity_by_axis_within_one_100_nm_grain_W_per_m_K": {"a": 3.6, "b": 3.6, "c": 5.0}, "frequency_below_which_heat_is_carried_in_100_nm_grains_cm-1": {"50%": 71, "90%": 203}, "percent_of_heat_by_the_lowest_three_branches_in_100_nm_grains": 83, "lattice_thermal_diffusivity_mm2_per_s": 1.6, "isochoric_heat_capacity_MJ_per_m3_K": 3.08, "heat_carriers": {"median_free_path_nm": 14, "median_speed_km_per_s": 3.5, "median_lifetime_ps": 3.9, "percent_of_heat_capacity_that_carries_half_the_heat": 1.7}, "frequency_below_which_heat_is_carried_cm-1": {"50%": 64, "90%": 174}, "percent_of_heat_by_frequency_cm-1": {"0 to 50": 39, "50 to 100": 40, "100 to 150": 9, "150 to 200": 4, "200 to 250": 1, "250 to 300": 1, "300 to 350": 2, "over 350": 4}, "percent_of_heat_by_branch": {"1": 38, "2": 33, "3": 15, "4": 1, "5": 1, "6": 2, "7 to 24": 10}, "modes_that_carry_the_most_heat": [{"branch": 1, "at": "q = (1/11, 0, 0)", "equivalent_wavevectors": 6, "frequency_cm-1": 16, "speed_km_per_s": 4.0, "lifetime_ps": 33, "percent_of_heat": 4.5}, {"branch": 2, "at": "q = (1/11, 0, 0)", "equivalent_wavevectors": 6, "frequency_cm-1": 21, "speed_km_per_s": 4.7, "lifetime_ps": 24, "percent_of_heat": 4.5}, {"branch": 2, "at": "q = (0, 1/11, 1/3)", "equivalent_wavevectors": 6, "frequency_cm-1": 27, "speed_km_per_s": 4.0, "lifetime_ps": 20, "percent_of_heat": 2.7}, {"branch": 3, "at": "q = (1/11, 0, 0)", "equivalent_wavevectors": 6, "frequency_cm-1": 31, "speed_km_per_s": 5.3, "lifetime_ps": 10, "percent_of_heat": 2.4}, {"branch": 1, "at": "q = (0, 1/11, 1/3)", "equivalent_wavevectors": 6, "frequency_cm-1": 22, "speed_km_per_s": 2.8, "lifetime_ps": 22, "percent_of_heat": 1.5}, {"branch": 2, "at": "q = (2/11, −1/11, 1/3)", "equivalent_wavevectors": 6, "frequency_cm-1": 44, "speed_km_per_s": 4.7, "lifetime_ps": 7.5, "percent_of_heat": 1.1}, {"branch": 2, "at": "q = (1/11, 0, 1/3)", "equivalent_wavevectors": 6, "frequency_cm-1": 42, "speed_km_per_s": 4.5, "lifetime_ps": 6.0, "percent_of_heat": 1.0}, {"branch": 1, "at": "q = (2/11, −1/11, 1/3)", "equivalent_wavevectors": 6, "frequency_cm-1": 33, "speed_km_per_s": 3.6, "lifetime_ps": 12, "percent_of_heat": 1.0}], "heat_capacity_weighted_anharmonic_linewidth_percent_of_frequency": 4.9, "cubic_forces_at_classical_thermal_displacements_percent_of_harmonic": 26, "four_phonon_percent_of_heat_carrying_phonons_scattering": 17, "tunnelling_percent_of_conductivity": 11}, "structure": {"cell": {"a": 5.059, "c": 13.78}, "sites": [["Ga", "3a", 0, 0, 0], ["Mo", "3b", 0, 0, 0.5], ["F", "18f", 0.0181, 0.3748, 0.746]], "relaxed_in": "r²SCAN+U (U = 2.7 eV on Mo)", "starting_structure": "a calculated one, made by putting other elements into a structure from the Materials Project or the Crystallography Open Database and relaxing it with the learned potential PET-OMat"}, "ground_state": {"method": "r²SCAN+U", "program": "dft", "energy_above_hull_meV_per_atom": 0, "magnetic_order": "ferromagnetic", "kind_of_order_is_decided_in_this_method": false}, "notes_on_the_results": {"notes": ["The conductivity would be 19% higher without four-phonon scattering, and 1% lower in the relaxation-time approximation.", "Our own correction for the longest sound waves, which phono3py's mesh samples poorly, gives 8% of the conductivity.", "The grains' walls are taken to scatter every phonon. The conductivity in grains includes 0.53 W/(m K) of tunnelling, which was calculated again with the walls' scattering added to the modes' widths. The values by axis within one grain include tunnelling.", "Tunnelling isn't calculated again for the mean values without four-phonon scattering and with one isotope of each element, but is held at 0.53 W/(m K).", "By the fitted force constants, the lowest optical mode at Γ is 140 cm⁻¹, with 100% of its kinetic energy on F; and the lowest mode of the waves that double the cell, at q = (0, 1/2, 1), is 76 cm⁻¹, with 40% of its kinetic energy on Mo, 32% on F and 28% on Ga. A mode can be low because its atoms are heavy, so these shares needn't show which atom is held most loosely.", "At 600 K its phonons are strongly damped. Heat then also shifts their frequencies, which is left out, and can change the value by a third or more.", "A separate calculation of its harmonic spectrum, by frozen waves, found no imaginary mode at its own wavevectors.", "The remaining notes are on the crystal's structure and ground state.", "The magnetic order is undecided, since the lowest states are too close to rank with confidence.", "The gap depends on the order: in r²SCAN+U and on the same k-points, another state, with opposed spins and no net moment, has a gap that is 0.12 eV wider."]}, "run_times": {"this_property": ["Drawing of randomly displaced supercells: 1 s on 4 vCPUs (AMD EPYC).", "r²SCAN+U single point, 114 runs (spin-polarised): from 9 s (24 atoms, 24 k-points) to 23 s (40 atoms, 12 k-points) on 16 vCPUs, summing to 24 min.", "r²SCAN+U single point, 60 runs (spin-polarised): from 16 s (24 atoms, 12 k-points) to 30 s (40 atoms, 6 k-points) on 4 vCPUs (AMD EPYC), summing to 21 min.", "PBEsol+U single point, 2 runs (8 atoms, spin-polarised): 6 s (98 k-points) and 14 s (432 k-points) on 4 vCPUs (AMD EPYC).", "PBEsol+U relaxation (8 atoms, 98 k-points, spin-polarised, 6 steps): 12 s on 4 vCPUs (AMD EPYC).", "PBEsol+U single point with band energies, 2 runs (8 atoms, 432 k-points, spin-polarised): 14 s (bands at 10 k-points) and 18 s (bands at 91 k-points) on 4 vCPUs (AMD EPYC).", "PBEsol+U DFPT permittivity and Born charges with their ground state (8 atoms, 98 k-points, further k-points of its own for the field's response, spin-polarised): 13 s on 16 vCPUs (AMD EPYC).", "phono3py and FourPhonon, phonon Boltzmann transport with three-phonon scattering and randomly sampled four-phonon processes, after a fit of force constants to given forces (8 atoms, 1,089 three-phonon q-points): 4.0 min on 16 vCPUs (AMD EPYC).", "Together these used 9.0 vCPU-hours."]}}